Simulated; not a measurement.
{"formula": "AgNbTe2", "space_group": "Cm", "property": "orbital make-up of the electronic states", "method": {"name": "r²SCAN+rVV10, with Löwdin's projections of the states", "program": "our DFT code", "known_error": "In our tests on 61 crystals, our DFT code and VASP agreed within 0.05 eV on a centre and 1 point on a share nine times in ten, but another choice of orbitals often changes a share by 10 to 60% of itself, and typically moves a centre by 0.1 eV, or by 0.3 for an early metal's d and 0.7 for a metal's p."}, "notes": ["Our DFT code projects the states on free atoms' orbitals, made orthogonal by Löwdin's method, and our own script averages over energy, so counts and shares are approximate.", "A shell's centre is the mean energy of the middle 80% of its filled states, over all its element's atoms, and its marks are the means around their 10% and 90% points. Its count includes its share of the bonds, so a formally empty shell has one too.", "Energies are from the Fermi level, and states are counted down to −12 eV, or −17 for Nb 4d, Te 5s and Te 5p. A shell may have gaps between its marks, so its centre is a mean and needn't be a level. Weight in a distant band can pull a mark far out, and the centre too.", "Densities of states are of both spins, and are converged to about 5%, except beside narrow peaks and in dips. Those at the Fermi level are averaged over about 0.1 eV, so beside a steep edge they take in its tail.", "The rest of the states lies in shells that aren't named, such as most elements' outer s, or in no orbital, as between the atoms. Most metals' empty p shells aren't projected on, so their neighbours' counts and shares take in part of that weight.", "These states are calculated without spin–orbit coupling, which would split Te 5p.", "The remaining notes are on the crystal's structure and ground state.", "r²SCAN+rVV10 puts Cu's and Ag's filled d levels too high, so such a compound's gap is typically 0.6 to 1.1 eV too narrow, and can close."], "values": {"filled_shells": {"Ag 4d": {"electrons_per_atom": 9.9, "centre_eV": -4.81, "lower_mark_eV": -5.7, "upper_mark_eV": -3.5}, "Nb 4d": {"electrons_per_atom": 4.4, "centre_eV": -2.33, "lower_mark_eV": -6.7, "upper_mark_eV": -0.6}, "Te 5s": {"electrons_per_atom": 1.7, "centre_eV": -11.87, "lower_mark_eV": -12.7, "upper_mark_eV": -8.5}, "Te 5p": {"electrons_per_atom": 4.3, "centre_eV": -3.51, "lower_mark_eV": -5.8, "upper_mark_eV": -1.4}}, "states_at_the_fermi_level_per_eV_per_atom": 0.23, "mean_states_per_eV_per_atom_in_ranges_from_the_fermi_level": {"−1.5 to 0 eV": 0.48, "−0.3 to 0 eV": 0.17, "0 to 0.3 eV": 0.31, "0 to 1.5 eV": 0.41}, "shares_at_the_fermi_level_percent": {"Nb 4d": 59, "Te 5p": 33, "Te 5s": 1, "Ag 4d": 1, "the rest": 6}, "states_at_the_fermi_level_per_eV_per_atom_of_its_element": {"Ag 4d": 0.011, "Nb 4d": 0.53, "Te 5s": 0.006, "Te 5p": 0.15}}, "structure": {"cell": {"a": 16.88, "b": 3.675, "c": 6.677, "beta": 108.75}, "sites": [["Ag", "2a", 0, 0, 0], ["Ag", "2a", 0.0146, 0, 0.5909], ["Nb", "2a", 0.2376, 0, 0.6185], ["Nb", "2a", 0.7506, 0, 0.2671], ["Te", "2a", 0.1571, 0, 0.9513], ["Te", "2a", 0.3732, 0, 0.4751], ["Te", "2a", 0.6115, 0, 0.3986], ["Te", "2a", 0.8343, 0, 0.9412]], "relaxed_in": "r²SCAN+rVV10", "starting_structure": "a calculated one from the Alexandria database"}, "ground_state": {"method": "r²SCAN+rVV10", "program": "our DFT code", "energy_above_hull_meV_per_atom": 93, "magnetic_order": "none"}, "notes_on_the_results": {"notes": ["Within 1.5 eV of the Fermi level the density of states, per eV and atom and averaged over about 0.1 eV, is highest (0.85) at −0.90 eV. Within 1.5 eV of the Fermi level it is lowest (0.16) at −0.15 eV."]}, "run_times": {"this_property": ["Our DFT code, r²SCAN+rVV10 single point with density of states (8 atoms, 600 k-points, 3,564-point k-mesh for the density of states): 2.7 min on 16 vCPUs (Intel Xeon)."]}}